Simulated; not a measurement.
{"series": "N on the Si site of Si in a stack of SiO₂ on Si(001), by its depth at interface 2, Si(001) under SiO₂", "what_changes": "its depth, and with it the local bonds and strain, and the potential of any built-in field, which in a glass is an accident of this small cell", "about": "These values are gathered from the members' own records, and the series may have further members that aren't given here. A pair of members is compared in the methods that have both. The methods disagree on it if two put it in opposite orders, each by more than any stated margin, and it's otherwise too close to tell if one is within that margin. Signs are counted likewise. A percentage is null where the mean size is within the margin. Agreement between methods doesn't show that they're right.", "quantities": [{"quantity": "the level +1/0, in eV over the valence edge of Si", "methods_and_checks": ["Plane-wave PAW DFT, with waves that fade out about a cutoff of 510 eV and end at 561, the one k-point (¼, ¼, ¼) and 0.01 eV of Gaussian smearing. The meta-GGA r²SCAN and the screened hybrid HSE06 each relaxed all the atoms, at a fixed lattice. Each cell is a periodic stack of 200 to 350 atoms or so, and a charge's images are corrected for in a model of layered dielectrics. Each charge has the lowest form that a search found near that site with the charge kept at the defect. Where a level lies outside the stack's gap, one of its charges is only metastable, and may lie several eV over a form that gives its carrier to the bands. A layer's band edges are calculated apart, in the same functional on a k-mesh, and lined up by the potential at its inner atoms. They are the bulk material's, and lack a thin layer's confinement, though a monolayer's are those of the lone sheet. A crystal's have r²SCAN's shift from spin–orbit coupling, which nothing else has, and a glass's lie in the tails of its bands. Against 10 measured levels of dangling bonds at Si and SiC under SiO₂, HSE06 was 0.58 eV off on average (28% of the gap). That failed our check, as it did no better between like cases than predicting no change. On Si its +1/0 levels were on average 0.31 eV too low (28%), and its 0/−1 levels 0.13 eV too high (12%). On SiC those of a C adatom over a second-layer C, which may not be the measured centre, were 2.01 eV too high (62%). Against 46 measured levels of main-group defects in bulk crystals, placed in the middle of such stacks' channels, HSE06 gave a value for 43, and was 0.13 eV off on average (7% of the gap). That missed our marks, but beat predicting no change between like cases. Against 24 measured levels of transition metals placed likewise, HSE06 was 0.18 eV off on average (13% of the gap). That passed our check. Against 9 measured levels in insulators, which are less surely assigned, HSE06 gave a value for 7, and was 0.54 eV off on average (8% of the insulator's calculated gap), mostly too low. That missed our marks, but beat predicting no change between like cases. Against 36 measured valence offsets at insulators, HSE06 was 0.73 eV off on average (36% of their size), mostly too low. That missed our marks, but beat predicting no change between like cases. HSE06's isotropic hyperfine couplings were a median of 22% from 9 measured ones. That missed our marks, but beat predicting no change between like cases."], "members": [{"member": "1.4 Å into the Si from interface 2, Si(001) under SiO₂ (at Si14, which was bonded to four Si)", "HSE06": 0.17, "HISS": 0.27, "TASK": -0.07, "r²SCAN": -0.06}, {"member": "1.5 Å into the Si from interface 2, Si(001) under SiO₂ (at Si5, which was bonded to two O and two Si)", "note": "In r²SCAN charge −1 lies 1.48 eV lower, by its relaxation alone, once the defect has moved to a site nearby, which isn't counted here. In r²SCAN charge −3 lies 1.56 eV lower, by its relaxation alone, once the defect has moved to a site nearby, which isn't counted here. In HSE06 these atoms have left their sites in the clean stack, by up to 2.6 Å: in charge +1, 0 and −1, N259. The energies and levels of such a charge include that rearrangement. In HSE06's charge +1, 0 and −1 the defect's rebonding has left Si26 short of a bond, about 5 Å away and 3.4 Å into the Si from interface 2, Si(001) under SiO₂. In charge 0 an unpaired electron is centred there. A carrier on such an atom counts as staying at the defect, but the place given and the model of the images don't follow it there. ", "HSE06": -0.07, "HISS": 0.03, "TASK": -0.3, "r²SCAN": -0.25}, {"member": "2.9 Å into the Si from interface 2, Si(001) under SiO₂ (at Si22, which was bonded to four Si)", "HSE06": 0.14, "HISS": 0.23, "TASK": -0.09, "r²SCAN": -0.07}, {"member": "8.9 Å into the Si from interface 1, Si(001) under SiO₂ (at Si64, which was bonded to four Si)", "HSE06": 0.44, "HISS": 0.52, "TASK": 0.07, "r²SCAN": 0.13}], "agreement": {"margin": 0.05, "HISS against HSE06": {"on_each_member's_sign": {"agree": 3, "disagree": 0, "too_close_to_tell": 1}, "on_each_pair's_order": {"agree": 5, "disagree": 0, "too_close_to_tell": 1}, "mean_difference": 0.0925, "mean_absolute_difference_as_percent_of_the_mean_size": 45.1, "mean_absolute_difference_in_changes_between_members_as_percent_of_their_mean_size": 4.5}, "TASK against HSE06": {"on_each_member's_sign": {"agree": 2, "disagree": 2}, "on_each_pair's_order": {"agree": 5, "disagree": 0, "too_close_to_tell": 1}, "mean_difference": -0.268, "mean_absolute_difference_as_percent_of_the_mean_size": 130.5, "mean_absolute_difference_in_changes_between_members_as_percent_of_their_mean_size": 27.6}, "r²SCAN against HSE06": {"on_each_member's_sign": {"agree": 2, "disagree": 2}, "on_each_pair's_order": {"agree": 5, "disagree": 0, "too_close_to_tell": 1}, "mean_difference": -0.233, "mean_absolute_difference_as_percent_of_the_mean_size": 113.4, "mean_absolute_difference_in_changes_between_members_as_percent_of_their_mean_size": 26.3}}}, {"quantity": "the level 0/−1, in eV over the valence edge of Si", "methods_and_checks": ["Plane-wave PAW DFT, with waves that fade out about a cutoff of 510 eV and end at 561, the one k-point (¼, ¼, ¼) and 0.01 eV of Gaussian smearing. The meta-GGA r²SCAN and the screened hybrid HSE06 each relaxed all the atoms, at a fixed lattice. Each cell is a periodic stack of 200 to 350 atoms or so, and a charge's images are corrected for in a model of layered dielectrics. Each charge has the lowest form that a search found near that site with the charge kept at the defect. Where a level lies outside the stack's gap, one of its charges is only metastable, and may lie several eV over a form that gives its carrier to the bands. A layer's band edges are calculated apart, in the same functional on a k-mesh, and lined up by the potential at its inner atoms. They are the bulk material's, and lack a thin layer's confinement, though a monolayer's are those of the lone sheet. A crystal's have r²SCAN's shift from spin–orbit coupling, which nothing else has, and a glass's lie in the tails of its bands. Against 10 measured levels of dangling bonds at Si and SiC under SiO₂, HSE06 was 0.58 eV off on average (28% of the gap). That failed our check, as it did no better between like cases than predicting no change. On Si its +1/0 levels were on average 0.31 eV too low (28%), and its 0/−1 levels 0.13 eV too high (12%). On SiC those of a C adatom over a second-layer C, which may not be the measured centre, were 2.01 eV too high (62%). Against 46 measured levels of main-group defects in bulk crystals, placed in the middle of such stacks' channels, HSE06 gave a value for 43, and was 0.13 eV off on average (7% of the gap). That missed our marks, but beat predicting no change between like cases. Against 24 measured levels of transition metals placed likewise, HSE06 was 0.18 eV off on average (13% of the gap). That passed our check. Against 9 measured levels in insulators, which are less surely assigned, HSE06 gave a value for 7, and was 0.54 eV off on average (8% of the insulator's calculated gap), mostly too low. That missed our marks, but beat predicting no change between like cases. Against 36 measured valence offsets at insulators, HSE06 was 0.73 eV off on average (36% of their size), mostly too low. That missed our marks, but beat predicting no change between like cases. HSE06's isotropic hyperfine couplings were a median of 22% from 9 measured ones. That missed our marks, but beat predicting no change between like cases."], "members": [{"member": "1.4 Å into the Si from interface 2, Si(001) under SiO₂ (at Si14, which was bonded to four Si)", "HSE06": 0.93, "HISS": 1.25, "TASK": 0.83, "r²SCAN": 0.72}, {"member": "1.5 Å into the Si from interface 2, Si(001) under SiO₂ (at Si5, which was bonded to two O and two Si)", "note": "In r²SCAN charge −1 lies 1.48 eV lower, by its relaxation alone, once the defect has moved to a site nearby, which isn't counted here. In r²SCAN charge −3 lies 1.56 eV lower, by its relaxation alone, once the defect has moved to a site nearby, which isn't counted here. In HSE06 these atoms have left their sites in the clean stack, by up to 2.6 Å: in charge +1, 0 and −1, N259. The energies and levels of such a charge include that rearrangement. In HSE06's charge +1, 0 and −1 the defect's rebonding has left Si26 short of a bond, about 5 Å away and 3.4 Å into the Si from interface 2, Si(001) under SiO₂. In charge 0 an unpaired electron is centred there. A carrier on such an atom counts as staying at the defect, but the place given and the model of the images don't follow it there. ", "HSE06": 0.38, "HISS": 0.72, "TASK": 0.22, "r²SCAN": 0.2}, {"member": "2.9 Å into the Si from interface 2, Si(001) under SiO₂ (at Si22, which was bonded to four Si)", "HSE06": 0.87, "HISS": 1.19, "TASK": 0.73, "r²SCAN": 0.66}, {"member": "8.9 Å into the Si from interface 1, Si(001) under SiO₂ (at Si64, which was bonded to four Si)", "HSE06": 0.92, "HISS": 1.24, "TASK": 0.78, "r²SCAN": 0.69}], "agreement": {"margin": 0.05, "HISS against HSE06": {"on_each_member's_sign": {"agree": 4, "disagree": 0}, "on_each_pair's_order": {"agree": 4, "disagree": 0, "too_close_to_tell": 2}, "mean_difference": 0.325, "mean_absolute_difference_as_percent_of_the_mean_size": 41.9, "mean_absolute_difference_in_changes_between_members_as_percent_of_their_mean_size": 3.5}, "TASK against HSE06": {"on_each_member's_sign": {"agree": 4, "disagree": 0}, "on_each_pair's_order": {"agree": 4, "disagree": 0, "too_close_to_tell": 2}, "mean_difference": -0.135, "mean_absolute_difference_as_percent_of_the_mean_size": 17.4, "mean_absolute_difference_in_changes_between_members_as_percent_of_their_mean_size": 10.6}, "r²SCAN against HSE06": {"on_each_member's_sign": {"agree": 4, "disagree": 0}, "on_each_pair's_order": {"agree": 4, "disagree": 0, "too_close_to_tell": 2}, "mean_difference": -0.208, "mean_absolute_difference_as_percent_of_the_mean_size": 26.8, "mean_absolute_difference_in_changes_between_members_as_percent_of_their_mean_size": 8.8}}}, {"quantity": "the formation energy of charge +1, in eV, with atoms exchanged with their elements and the Fermi level at the valence edge of Si", "methods_and_checks": ["Plane-wave PAW DFT, with waves that fade out about a cutoff of 510 eV and end at 561, the one k-point (¼, ¼, ¼) and 0.01 eV of Gaussian smearing. The meta-GGA r²SCAN and the screened hybrid HSE06 each relaxed all the atoms, at a fixed lattice. Each cell is a periodic stack of 200 to 350 atoms or so, and a charge's images are corrected for in a model of layered dielectrics. Each charge has the lowest form that a search found near that site with the charge kept at the defect. Where a level lies outside the stack's gap, one of its charges is only metastable, and may lie several eV over a form that gives its carrier to the bands. A layer's band edges are calculated apart, in the same functional on a k-mesh, and lined up by the potential at its inner atoms. They are the bulk material's, and lack a thin layer's confinement, though a monolayer's are those of the lone sheet. A crystal's have r²SCAN's shift from spin–orbit coupling, which nothing else has, and a glass's lie in the tails of its bands. Against 10 measured levels of dangling bonds at Si and SiC under SiO₂, HSE06 was 0.58 eV off on average (28% of the gap). That failed our check, as it did no better between like cases than predicting no change. On Si its +1/0 levels were on average 0.31 eV too low (28%), and its 0/−1 levels 0.13 eV too high (12%). On SiC those of a C adatom over a second-layer C, which may not be the measured centre, were 2.01 eV too high (62%). Against 46 measured levels of main-group defects in bulk crystals, placed in the middle of such stacks' channels, HSE06 gave a value for 43, and was 0.13 eV off on average (7% of the gap). That missed our marks, but beat predicting no change between like cases. Against 24 measured levels of transition metals placed likewise, HSE06 was 0.18 eV off on average (13% of the gap). That passed our check. Against 9 measured levels in insulators, which are less surely assigned, HSE06 gave a value for 7, and was 0.54 eV off on average (8% of the insulator's calculated gap), mostly too low. That missed our marks, but beat predicting no change between like cases. Against 36 measured valence offsets at insulators, HSE06 was 0.73 eV off on average (36% of their size), mostly too low. That missed our marks, but beat predicting no change between like cases. HSE06's isotropic hyperfine couplings were a median of 22% from 9 measured ones. That missed our marks, but beat predicting no change between like cases."], "members": [{"member": "1.4 Å into the Si from interface 2, Si(001) under SiO₂ (at Si14, which was bonded to four Si)", "HSE06": 0.58, "HISS": 0.53, "r²SCAN": 0.53}, {"member": "1.5 Å into the Si from interface 2, Si(001) under SiO₂ (at Si5, which was bonded to two O and two Si)", "note": "In r²SCAN charge −1 lies 1.48 eV lower, by its relaxation alone, once the defect has moved to a site nearby, which isn't counted here. In r²SCAN charge −3 lies 1.56 eV lower, by its relaxation alone, once the defect has moved to a site nearby, which isn't counted here. In HSE06 these atoms have left their sites in the clean stack, by up to 2.6 Å: in charge +1, 0 and −1, N259. The energies and levels of such a charge include that rearrangement. In HSE06's charge +1, 0 and −1 the defect's rebonding has left Si26 short of a bond, about 5 Å away and 3.4 Å into the Si from interface 2, Si(001) under SiO₂. In charge 0 an unpaired electron is centred there. A carrier on such an atom counts as staying at the defect, but the place given and the model of the images don't follow it there. ", "HSE06": 2.38, "HISS": 2.47, "r²SCAN": 2.27}, {"member": "2.9 Å into the Si from interface 2, Si(001) under SiO₂ (at Si22, which was bonded to four Si)", "HSE06": 1.48, "HISS": 1.46, "r²SCAN": 1.44}, {"member": "8.9 Å into the Si from interface 1, Si(001) under SiO₂ (at Si64, which was bonded to four Si)", "HSE06": 1.15, "HISS": 1.16, "r²SCAN": 1.22}], "agreement": {"margin": 0.05, "all methods": {"on_each_member's_sign": {"agree": 4, "disagree": 0}, "on_each_pair's_order": {"agree": 6, "disagree": 0}}, "HISS against HSE06": {"on_each_member's_sign": {"agree": 4, "disagree": 0}, "on_each_pair's_order": {"agree": 6, "disagree": 0}, "mean_difference": 0.0075, "mean_absolute_difference_as_percent_of_the_mean_size": 3.0, "mean_absolute_difference_in_changes_between_members_as_percent_of_their_mean_size": 7.9}, "r²SCAN against HSE06": {"on_each_member's_sign": {"agree": 4, "disagree": 0}, "on_each_pair's_order": {"agree": 6, "disagree": 0}, "mean_difference": -0.0325, "mean_absolute_difference_as_percent_of_the_mean_size": 4.8, "mean_absolute_difference_in_changes_between_members_as_percent_of_their_mean_size": 9.6}}}, {"quantity": "the formation energy of charge 0, in eV, with atoms exchanged with their elements", "methods_and_checks": ["Plane-wave PAW DFT, with waves that fade out about a cutoff of 510 eV and end at 561, the one k-point (¼, ¼, ¼) and 0.01 eV of Gaussian smearing. The meta-GGA r²SCAN and the screened hybrid HSE06 each relaxed all the atoms, at a fixed lattice. Each cell is a periodic stack of 200 to 350 atoms or so, and a charge's images are corrected for in a model of layered dielectrics. Each charge has the lowest form that a search found near that site with the charge kept at the defect. Where a level lies outside the stack's gap, one of its charges is only metastable, and may lie several eV over a form that gives its carrier to the bands. A layer's band edges are calculated apart, in the same functional on a k-mesh, and lined up by the potential at its inner atoms. They are the bulk material's, and lack a thin layer's confinement, though a monolayer's are those of the lone sheet. A crystal's have r²SCAN's shift from spin–orbit coupling, which nothing else has, and a glass's lie in the tails of its bands. Against 10 measured levels of dangling bonds at Si and SiC under SiO₂, HSE06 was 0.58 eV off on average (28% of the gap). That failed our check, as it did no better between like cases than predicting no change. On Si its +1/0 levels were on average 0.31 eV too low (28%), and its 0/−1 levels 0.13 eV too high (12%). On SiC those of a C adatom over a second-layer C, which may not be the measured centre, were 2.01 eV too high (62%). Against 46 measured levels of main-group defects in bulk crystals, placed in the middle of such stacks' channels, HSE06 gave a value for 43, and was 0.13 eV off on average (7% of the gap). That missed our marks, but beat predicting no change between like cases. Against 24 measured levels of transition metals placed likewise, HSE06 was 0.18 eV off on average (13% of the gap). That passed our check. Against 9 measured levels in insulators, which are less surely assigned, HSE06 gave a value for 7, and was 0.54 eV off on average (8% of the insulator's calculated gap), mostly too low. That missed our marks, but beat predicting no change between like cases. Against 36 measured valence offsets at insulators, HSE06 was 0.73 eV off on average (36% of their size), mostly too low. That missed our marks, but beat predicting no change between like cases. HSE06's isotropic hyperfine couplings were a median of 22% from 9 measured ones. That missed our marks, but beat predicting no change between like cases."], "members": [{"member": "1.4 Å into the Si from interface 2, Si(001) under SiO₂ (at Si14, which was bonded to four Si)", "HSE06": 0.75, "HISS": 0.79, "r²SCAN": 0.47}, {"member": "1.5 Å into the Si from interface 2, Si(001) under SiO₂ (at Si5, which was bonded to two O and two Si)", "note": "In r²SCAN charge −1 lies 1.48 eV lower, by its relaxation alone, once the defect has moved to a site nearby, which isn't counted here. In r²SCAN charge −3 lies 1.56 eV lower, by its relaxation alone, once the defect has moved to a site nearby, which isn't counted here. In HSE06 these atoms have left their sites in the clean stack, by up to 2.6 Å: in charge +1, 0 and −1, N259. The energies and levels of such a charge include that rearrangement. In HSE06's charge +1, 0 and −1 the defect's rebonding has left Si26 short of a bond, about 5 Å away and 3.4 Å into the Si from interface 2, Si(001) under SiO₂. In charge 0 an unpaired electron is centred there. A carrier on such an atom counts as staying at the defect, but the place given and the model of the images don't follow it there. ", "HSE06": 2.3, "HISS": 2.51, "r²SCAN": 2.02}, {"member": "2.9 Å into the Si from interface 2, Si(001) under SiO₂ (at Si22, which was bonded to four Si)", "HSE06": 1.62, "HISS": 1.69, "r²SCAN": 1.37}, {"member": "8.9 Å into the Si from interface 1, Si(001) under SiO₂ (at Si64, which was bonded to four Si)", "HSE06": 1.59, "HISS": 1.67, "r²SCAN": 1.35}], "agreement": {"margin": 0.05, "all methods": {"on_each_member's_sign": {"agree": 4, "disagree": 0}, "on_each_pair's_order": {"agree": 5, "disagree": 0, "too_close_to_tell": 1}}, "HISS against HSE06": {"on_each_member's_sign": {"agree": 4, "disagree": 0}, "on_each_pair's_order": {"agree": 5, "disagree": 0, "too_close_to_tell": 1}, "mean_difference": 0.1, "mean_absolute_difference_as_percent_of_the_mean_size": 6.4, "mean_absolute_difference_in_changes_between_members_as_percent_of_their_mean_size": 11.1}, "r²SCAN against HSE06": {"on_each_member's_sign": {"agree": 4, "disagree": 0}, "on_each_pair's_order": {"agree": 5, "disagree": 0, "too_close_to_tell": 1}, "mean_difference": -0.262, "mean_absolute_difference_as_percent_of_the_mean_size": 16.8, "mean_absolute_difference_in_changes_between_members_as_percent_of_their_mean_size": 3.2}}}, {"quantity": "the formation energy of charge −1, in eV, with atoms exchanged with their elements and the Fermi level at the valence edge of Si", "methods_and_checks": ["Plane-wave PAW DFT, with waves that fade out about a cutoff of 510 eV and end at 561, the one k-point (¼, ¼, ¼) and 0.01 eV of Gaussian smearing. The meta-GGA r²SCAN and the screened hybrid HSE06 each relaxed all the atoms, at a fixed lattice. Each cell is a periodic stack of 200 to 350 atoms or so, and a charge's images are corrected for in a model of layered dielectrics. Each charge has the lowest form that a search found near that site with the charge kept at the defect. Where a level lies outside the stack's gap, one of its charges is only metastable, and may lie several eV over a form that gives its carrier to the bands. A layer's band edges are calculated apart, in the same functional on a k-mesh, and lined up by the potential at its inner atoms. They are the bulk material's, and lack a thin layer's confinement, though a monolayer's are those of the lone sheet. A crystal's have r²SCAN's shift from spin–orbit coupling, which nothing else has, and a glass's lie in the tails of its bands. Against 10 measured levels of dangling bonds at Si and SiC under SiO₂, HSE06 was 0.58 eV off on average (28% of the gap). That failed our check, as it did no better between like cases than predicting no change. On Si its +1/0 levels were on average 0.31 eV too low (28%), and its 0/−1 levels 0.13 eV too high (12%). On SiC those of a C adatom over a second-layer C, which may not be the measured centre, were 2.01 eV too high (62%). Against 46 measured levels of main-group defects in bulk crystals, placed in the middle of such stacks' channels, HSE06 gave a value for 43, and was 0.13 eV off on average (7% of the gap). That missed our marks, but beat predicting no change between like cases. Against 24 measured levels of transition metals placed likewise, HSE06 was 0.18 eV off on average (13% of the gap). That passed our check. Against 9 measured levels in insulators, which are less surely assigned, HSE06 gave a value for 7, and was 0.54 eV off on average (8% of the insulator's calculated gap), mostly too low. That missed our marks, but beat predicting no change between like cases. Against 36 measured valence offsets at insulators, HSE06 was 0.73 eV off on average (36% of their size), mostly too low. That missed our marks, but beat predicting no change between like cases. HSE06's isotropic hyperfine couplings were a median of 22% from 9 measured ones. That missed our marks, but beat predicting no change between like cases."], "members": [{"member": "1.4 Å into the Si from interface 2, Si(001) under SiO₂ (at Si14, which was bonded to four Si)", "HSE06": 1.68, "HISS": 2.05, "r²SCAN": 1.19}, {"member": "1.5 Å into the Si from interface 2, Si(001) under SiO₂ (at Si5, which was bonded to two O and two Si)", "note": "In r²SCAN charge −1 lies 1.48 eV lower, by its relaxation alone, once the defect has moved to a site nearby, which isn't counted here. In r²SCAN charge −3 lies 1.56 eV lower, by its relaxation alone, once the defect has moved to a site nearby, which isn't counted here. In HSE06 these atoms have left their sites in the clean stack, by up to 2.6 Å: in charge +1, 0 and −1, N259. The energies and levels of such a charge include that rearrangement. In HSE06's charge +1, 0 and −1 the defect's rebonding has left Si26 short of a bond, about 5 Å away and 3.4 Å into the Si from interface 2, Si(001) under SiO₂. In charge 0 an unpaired electron is centred there. A carrier on such an atom counts as staying at the defect, but the place given and the model of the images don't follow it there. ", "HSE06": 2.68, "HISS": 3.22, "r²SCAN": 2.22}, {"member": "2.9 Å into the Si from interface 2, Si(001) under SiO₂ (at Si22, which was bonded to four Si)", "HSE06": 2.49, "HISS": 2.88, "r²SCAN": 2.03}, {"member": "8.9 Å into the Si from interface 1, Si(001) under SiO₂ (at Si64, which was bonded to four Si)", "HSE06": 2.51, "HISS": 2.91, "r²SCAN": 2.04}], "agreement": {"margin": 0.05, "all methods": {"on_each_member's_sign": {"agree": 4, "disagree": 0}, "on_each_pair's_order": {"agree": 5, "disagree": 0, "too_close_to_tell": 1}}, "HISS against HSE06": {"on_each_member's_sign": {"agree": 4, "disagree": 0}, "on_each_pair's_order": {"agree": 5, "disagree": 0, "too_close_to_tell": 1}, "mean_difference": 0.425, "mean_absolute_difference_as_percent_of_the_mean_size": 18.2, "mean_absolute_difference_in_changes_between_members_as_percent_of_their_mean_size": 17.2}, "r²SCAN against HSE06": {"on_each_member's_sign": {"agree": 4, "disagree": 0}, "on_each_pair's_order": {"agree": 5, "disagree": 0, "too_close_to_tell": 1}, "mean_difference": -0.47, "mean_absolute_difference_as_percent_of_the_mean_size": 20.1, "mean_absolute_difference_in_changes_between_members_as_percent_of_their_mean_size": 3.3}}}]}